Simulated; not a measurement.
{"formula": "VNi9Al2", "space_group": "P4/mmm", "property": "Bader charges", "method": {"name": "r²SCAN, with Bader's analysis of the density", "program": "our DFT code", "known_error": "In our tests on over 100 crystals, our DFT code's and VASP's mean charges of an element differed by 0.01 e in the median, and by about 0.3 e at most, in perchlorates, where our DFT code's match a calculation with all the electrons."}, "notes": ["Sites are numbered by element in the order of the structure's list, and are given only where an element's atoms differ by 0.05 e or more.", "A Bader charge is not an oxidation state: in a salt it's usually smaller, and in an alloy it also counts how the atoms share the space.", "Our own script averages the atoms' charges, and gives any maximum of the density on a bond between two like atoms of a non-metal or metalloid to those atoms.", "Electrons between the atoms, as in an electride, count as an atom's unless the density has a maximum there."], "caution": "The crystal's structure or ground state is in some doubt; see the notes after the results.", "values": {"mean_charges_e": {"V": 1.17, "Ni": -0.58, "Al": 2.03}, "charges_of_unlike_sites_e": {"Ni1": -0.37, "Ni2": -0.71, "Ni3": -0.7, "Ni4": -0.51}, "mean_basin_volumes_Å3": {"V": 8.9, "Ni": 12.4, "Al": 5.1}}, "structure": {"cell": {"a": 3.526, "c": 10.514}, "sites": [["V", "1a", 0, 0, 0], ["Ni", "1c", 0.5, 0.5, 0], ["Ni", "2e", 0, 0.5, 0.5], ["Ni", "2h", 0.5, 0.5, 0.3324], ["Ni", "4i", 0, 0.5, 0.1631], ["Al", "2g", 0, 0, 0.3349]], "relaxed_in": "r²SCAN", "starting_structure": "a calculated one from the Materials Project"}, "ground_state": {"method": "r²SCAN", "program": "our DFT code", "energy_above_hull_meV_per_atom": 0, "magnetic_order": "ferrimagnetic", "kind_of_order_is_decided_in_this_method": false}, "notes_on_the_results": {"notes": ["The remaining notes are on the crystal's structure and ground state.", "The magnetic order is undecided, since the lowest states are too close to rank with confidence. DFT often gives a metal weak moments that the real one lacks, so this one's may not be real."]}, "run_times": {"this_property": ["Our DFT code, r²SCAN single point with Bader charges (12 atoms, 784 k-points, spin-polarised): 52 s on 16 vCPUs (AMD EPYC)."]}}